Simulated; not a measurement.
{"formula": "NiPd2F9", "space_group": "P321", "property": "band gap and magnetic moments under pressure", "method": {"name": "r²SCAN+U (U = 2.4 eV on Ni), from cells of slightly less and more volume with the shape and atoms relaxed, at 0 K", "program": "dft", "known_error": "In our tests of r²SCAN on nine mostly stiff crystals without moments, the gap's dE/d ln V was on average 1.0 eV from the measured one and its dE/dP 7 meV per GPa, though a soft crystal's error per GPa can be many times that, and those tests say nothing of a magnet's slopes."}, "notes": ["The remaining notes are on the crystal's structure and ground state.", "r²SCAN+U can choose the wrong magnetic order, or give one to a crystal that really has none."], "caution": "Some of these results are doubtful; see the notes after them.", "structure": {"cell": {"a": 5.001, "c": 7.136}, "sites": [["Ni", "1a", 0, 0, 0], ["Pd", "2d", "1/3", "2/3", 0.3355], ["F", "3f", 0.6404, 0, 0.5], ["F", "6g", 0.0436, 0.3317, 0.1761]], "relaxed_in": "r²SCAN+U (U = 2.4 eV on Ni)", "starting_structure": "a calculated one, made by putting other elements into a structure from the Materials Project or the Crystallography Open Database and relaxing it with the learned potential PET-OMat"}, "values": {"gap_slope_with_pressure_meV_per_GPa": 4.0, "gap_slope_with_log_volume_eV": -0.09, "least_direct_gap_slope_with_log_volume_eV": -0.33, "log_moment_slope_with_log_volume": -0.2, "hydrostatic_bulk_modulus_GPa": 23.4}, "ground_state": {"method": "r²SCAN+U", "program": "dft", "energy_above_hull_meV_per_atom": 85, "band_gap_eV": 0.1, "magnetic_order": "ferrimagnetic"}, "notes_on_the_results": {"notes": ["With 1% less and more volume (steps of 0.01 in ln V), and the shape and atoms relaxed, in the same magnetic order, the pressure changes by +0.24 and −0.23 GPa, which is a bulk modulus of 23.4 GPa. Each 1% of volume changes a by 0.58% and c by −0.16%.", "The r²SCAN+U gap changes by +1 meV when squeezed and by −1 meV when stretched, so dE/d ln V is −0.09 eV and dE/dP is 4.0 meV per GPa.", "The least direct gap changes by +3 meV when squeezed and by −4 meV when stretched, so its dE/d ln V is −0.33 eV and its dE/dP is 14.3 meV per GPa.", "The integral of the spin density's size, which is 0.25 μB per atom, changes by +0.20% when squeezed and by −0.21% when stretched, so d ln m/d ln V is −0.20. The net moment doesn't change.", "Its elastic constants didn't settle whether the structure is mechanically stable, and these results are for it with its symmetry kept.", "A slope of under 1 eV in the volume is within the method's error, so even its sign is unsure.", "The remaining notes are on the crystal's structure and ground state.", "A distortion to a lower symmetry strains the crystal by up to 1.4% and shifts atoms by up to 0.07 Å, which is averaged out in the structure that is given.", "The crystal has moments on Pd, which has no U, and in our tests on such compounds so narrow a gap in r²SCAN+U was typically a seventh of HSE06's."]}, "run_times": {"this_property": ["r²SCAN+U relaxation in a fixed cell, 7 runs (24 atoms, 120 k-points, spin-polarised): from 56 s (1 step) to 3.7 min (6 steps) on 16 vCPUs (Intel Xeon), summing to 18 min.", "r²SCAN+U single point, 3 runs (12 atoms, spin-polarised): from 14 s (240 k-points) to 43 s (288 k-points) on 16 vCPUs (Intel Xeon), summing to 77 s.", "r²SCAN+U single point with band energies, 3 runs (12 atoms, spin-polarised): from 55 s (240 k-points, bands at 230 k-points) to 91 s (240 k-points, bands at 223 k-points) on 16 vCPUs (Intel Xeon), summing to 3.4 min.", "Together these used 6.0 vCPU-hours."]}}